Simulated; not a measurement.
{"material": "amorphous Ho₀.₈Ta₀.₂O₁.₇ on Si", "family": "amorphous insulators on silicon, germanium and other cubic channels", "design": {"channel": "Si", "host": "Ho", "guest": "Ta", "share": 0.2, "nitrogen": 0}, "what": "one cell of amorphous Ho₀.₈Ta₀.₂O₁.₇", "formula": "Ho29Ta7O61", "method": "Quenched from the melt with the learned potential PET-MAD, which also gave the vibrations, and relaxed with its cell in r²SCAN (our DFT code). The gap with vibrations is from one snapshot, so its difference from the gap at rest is noisy. A gap is at Γ. It passes over one filled level for every 20 anions, and up to as many empty ones that are spread over fewer than ten atoms. The optical permittivity is from r²SCAN in VASP.", "check_against_measurements": {"summary": "This method failed its check, against internal photoemission from one group on 12 channels and photoemission from seven groups on silicon. Between channels, a change in the insulator's conduction edge over the channel's valence edge was 0.68 eV off (root mean square), where 0.5 was allowed and predicting no change gives 0.70. A change of insulator was 0.69 eV off for electrons, against 0.64, and 0.87 for holes, against 0.92. Without silica, both were about twice as far off as predicting no change. Against internal photoemission, the conduction edges of insulators other than silica lay 0.5 eV too low on silicon, on average, and 0.5 eV too high on germanium. Barriers for holes were 0.7 eV too high on average, and Al₂O₃'s and HfO₂'s on silicon 0.9 to 2.3 eV too high. Nine of the alloy channels weren't compared, SiGe among them. The channel's gap, which the barrier for electrons subtracts, is unchecked, as are the density, the permittivity and the bonds.", "properties": {}}, "known_limit": "Where our DFT code holds a lanthanide's 4f shell in the core, it uses pslibrary's PAW files with an added f projector. That projector was set by agreement with VASP, so a repeat in VASP isn't wholly independent.", "caveats": ["The learned potential treated Ho as Y. DFT has Ho with its 4f shell in the core, so the edges leave out any 4f levels.", "By our own rule, a cell is partly crystallised if its cations' strongest Bragg peak is over half a perfect crystal's. Glassy ones have 0.15 to 0.4 of it, and some lie between.", "The hybrid's gaps of these glasses can miss those of real films by about 2 eV either way. Silica's is 9.9 eV against a measured 8.9 (Afanas'ev and Stesmans, 2000)."], "quench_ps": 14.1, "partly_crystallised": false, "density_g_cm3": 8.71, "optical_permittivity_zz": 3.964, "gap_ev": {"r2scan": 4.216, "hse06": 5.246, "dielectric_dependent_pbe0": 6.012, "dielectric_dependent_pbe0_with_vibrations": 5.701}, "cations": {"Ho": {"anions_around": 6.897, "median_bond_angstrom": 2.303}, "Ta": {"anions_around": 5.857, "median_bond_angstrom": 1.973}}, "largest_force_left_ev_angstrom": 0.019, "structure_from_learned_potential": {"lattice_angstrom": [[11.091, 0.0, 0.0], [0.0, 11.091, 0.0], [0.0, 0.0, 11.091]], "sites_fractional": [["O", 0.4886, 0.2687, 0.9934], ["Ho", 0.3847, 0.6932, 0.4406], ["O", 0.7245, 0.1768, 0.7763], ["O", 0.901, 0.1847, 0.193], ["Ho", 0.1315, 0.5774, 0.9453], ["Ta", 0.1257, 0.7781, 0.2586], ["O", 0.0029, 0.4353, 0.906], ["Ho", 0.5317, 0.1753, 0.8122], ["O", 0.9567, 0.7001, 0.9283], ["O", 0.4969, 0.845, 0.0416], ["Ho", 0.0422, 0.1067, 0.5301], ["O", 0.055, 0.8903, 0.1295], ["O", 0.4642, 0.0559, 0.3253], ["O", 0.147, 0.9466, 0.8968], ["O", 0.3812, 0.8564, 0.8115], ["Ho", 0.3684, 0.4712, 0.1989], ["Ho", 0.8255, 0.541, 0.9145], ["Ho", 0.992, 0.3129, 0.0709], ["O", 0.6143, 0.0361, 0.9499], ["Ho", 0.2942, 0.3223, 0.6553], ["O", 0.4715, 0.3575, 0.7433], ["O", 0.648, 0.3514, 0.5113], ["Ta", 0.333, 0.6871, 0.7691], ["Ho", 0.9125, 0.2766, 0.7843], ["O", 0.8288, 0.2605, 0.9717], ["O", 0.5574, 0.9944, 0.7086], ["O", 0.4222, 0.6426, 0.2635], ["O", 0.278, 0.4266, 0.0203], ["O", 0.9672, 0.7884, 0.6034], ["Ta", 0.1732, 0.2989, 0.3514], ["Ta", 0.98, 0.0315, 0.2226], ["O", 0.5083, 0.5558, 0.5071], ["Ho", 0.576, 0.6987, 0.1494], ["O", 0.1209, 0.139, 0.197], ["O", 0.6494, 0.4552, 0.8897], ["O", 0.1427, 0.7023, 0.7794], ["O", 0.2818, 0.5164, 0.7445], ["O", 0.7065, 0.8715, 0.5097], ["O", 0.9616, 0.0654, 0.7903], ["Ta", 0.5883, 0.9454, 0.4093], ["Ho", 0.8344, 0.7265, 0.4659], ["Ho", 0.5949, 0.8483, 0.8651], ["Ho", 0.1097, 0.6595, 0.5821], ["O", 0.1018, 0.9369, 0.3448], ["O", 0.6489, 0.0988, 0.462], ["O", 0.1052, 0.2023, 0.9463], ["Ta", 0.1427, 0.0948, 0.8113], ["O", 0.0994, 0.6486, 0.1422], ["Ho", 0.6219, 0.4769, 0.6842], ["Ho", 0.272, 0.0311, 0.2778], ["O", 0.1847, 0.6891, 0.3962], ["O", 0.7978, 0.4128, 0.3458], ["O", 0.4479, 0.8774, 0.4781], ["O", 0.626, 0.8858, 0.2577], ["O", 0.4091, 0.1733, 0.5851], ["O", 0.851, 0.4779, 0.1047], ["O", 0.7394, 0.57, 0.5385], ["Ho", 0.7888, 0.2061, 0.3527], ["Ho", 0.4463, 0.4726, 0.9102], ["O", 0.9782, 0.5586, 0.4737], ["O", 0.1665, 0.004, 0.6582], ["O", 0.3127, 0.1447, 0.8237], ["Ho", 0.7467, 0.036, 0.6455], ["O", 0.2782, 0.8366, 0.2104], ["O", 0.1045, 0.4043, 0.2257], ["O", 0.2608, 0.3952, 0.4601], ["O", 0.0159, 0.2885, 0.4222], ["Ho", 0.4921, 0.2335, 0.4142], ["Ta", 0.6355, 0.5007, 0.4014], ["O", 0.5253, 0.5111, 0.0876], ["O", 0.3501, 0.0459, 0.0916], ["O", 0.7872, 0.9024, 0.8077], ["O", 0.2113, 0.1488, 0.4316], ["O", 0.5316, 0.4033, 0.3036], ["Ho", 0.9922, 0.8451, 0.7927], ["O", 0.8482, 0.9712, 0.1122], ["Ho", 0.66, 0.3507, 0.0812], ["O", 0.829, 0.4438, 0.7233], ["Ho", 0.5462, 0.0362, 0.1312], ["O", 0.9374, 0.7343, 0.2892], ["O", 0.7159, 0.7158, 0.0037], ["O", 0.2962, 0.7475, 0.6103], ["O", 0.3199, 0.27, 0.245], ["Ho", 0.3695, 0.9759, 0.6429], ["Ho", 0.9525, 0.5287, 0.2701], ["Ho", 0.8837, 0.777, 0.0933], ["Ho", 0.2929, 0.2254, 0.0339], ["O", 0.6459, 0.1963, 0.2127], ["Ho", 0.8719, 0.4053, 0.5346], ["O", 0.3151, 0.6671, 0.9458], ["O", 0.6953, 0.6354, 0.3096], ["O", 0.5019, 0.6382, 0.774], ["O", 0.8693, 0.197, 0.5802], ["Ho", 0.8042, 0.0655, 0.9391], ["O", 0.9035, 0.0404, 0.3771], ["Ho", 0.303, 0.8672, 0.0067], ["O", 0.1079, 0.2398, 0.691]]}, "structure_after_r2scan": {"lattice_angstrom": [[10.958, 0.131, -0.387], [0.131, 10.787, -0.11], [-0.387, -0.11, 11.347]], "sites_fractional": [["O", 0.4834, 0.2705, 0.988], ["Ho", 0.3761, 0.6995, 0.4249], ["O", 0.7132, 0.176, 0.7738], ["O", 0.8934, 0.2227, 0.215], ["Ho", 0.1364, 0.5758, 0.9148], ["Ta", 0.1592, 0.7379, 0.2425], ["O", 0.9961, 0.4358, 0.917], ["Ho", 0.5185, 0.171, 0.8072], ["O", 0.9569, 0.6961, 0.9034], ["O", 0.5055, 0.8337, 0.038], ["Ho", 0.0341, 0.1223, 0.5402], ["O", 0.0868, 0.9205, 0.2099], ["O", 0.4586, 0.076, 0.3159], ["O", 0.1353, 0.9404, 0.9034], ["O", 0.3706, 0.8561, 0.8112], ["Ho", 0.3832, 0.4724, 0.2018], ["Ho", 0.8207, 0.5445, 0.9226], ["Ho", 0.9951, 0.3193, 0.0746], ["O", 0.606, 0.0343, 0.948], ["Ho", 0.2807, 0.3232, 0.6625], ["O", 0.4645, 0.3579, 0.7436], ["O", 0.6201, 0.3592, 0.5203], ["Ta", 0.332, 0.6845, 0.7609], ["Ho", 0.9021, 0.2762, 0.7917], ["O", 0.833, 0.2515, 0.9722], ["O", 0.5482, 0.984, 0.7108], ["O", 0.502, 0.6232, 0.3022], ["O", 0.276, 0.4334, 0.0263], ["O", 0.9439, 0.84, 0.5925], ["Ta", 0.1661, 0.297, 0.3489], ["Ta", 0.9731, 0.064, 0.2243], ["O", 0.4978, 0.5649, 0.5171], ["Ho", 0.6086, 0.6979, 0.1531], ["O", 0.1155, 0.1628, 0.1903], ["O", 0.648, 0.4503, 0.8943], ["O", 0.1399, 0.7124, 0.7525], ["O", 0.272, 0.5088, 0.7607], ["O", 0.6792, 0.8722, 0.5158], ["O", 0.9499, 0.0638, 0.7862], ["Ta", 0.5687, 0.9554, 0.4039], ["Ho", 0.8125, 0.732, 0.4732], ["Ho", 0.5838, 0.8479, 0.86], ["Ho", 0.1019, 0.7271, 0.5579], ["O", 0.1766, 0.801, 0.4042], ["O", 0.6367, 0.1052, 0.4704], ["O", 0.1027, 0.2022, 0.9469], ["Ta", 0.1392, 0.0916, 0.8171], ["O", 0.1386, 0.7177, 0.0694], ["Ho", 0.6128, 0.4743, 0.6842], ["Ho", 0.2693, 0.0189, 0.2659], ["O", 0.2501, 0.5944, 0.293], ["O", 0.7849, 0.4076, 0.3757], ["O", 0.4237, 0.8947, 0.4608], ["O", 0.6235, 0.8904, 0.2627], ["O", 0.3916, 0.1623, 0.6001], ["O", 0.838, 0.466, 0.1053], ["O", 0.731, 0.5786, 0.5456], ["Ho", 0.7625, 0.21, 0.3592], ["Ho", 0.4466, 0.4728, 0.9144], ["O", 0.9729, 0.5915, 0.4816], ["O", 0.1578, 0.9992, 0.663], ["O", 0.3062, 0.146, 0.8326], ["Ho", 0.7403, 0.0312, 0.6457], ["O", 0.3127, 0.8224, 0.2155], ["O", 0.0783, 0.4097, 0.2416], ["O", 0.2833, 0.3614, 0.4688], ["O", 0.035, 0.3155, 0.4567], ["Ho", 0.4646, 0.2495, 0.4374], ["Ta", 0.6173, 0.5125, 0.4057], ["O", 0.5354, 0.515, 0.0918], ["O", 0.341, 0.0408, 0.0909], ["O", 0.7777, 0.895, 0.8079], ["O", 0.178, 0.125, 0.4077], ["O", 0.5392, 0.3829, 0.3079], ["Ho", 0.981, 0.8498, 0.7842], ["O", 0.876, 0.9858, 0.098], ["Ho", 0.6688, 0.3418, 0.0726], ["O", 0.8206, 0.4491, 0.7293], ["Ho", 0.5419, 0.0305, 0.1255], ["O", 0.9819, 0.6995, 0.2403], ["O", 0.7499, 0.7165, 0.0276], ["O", 0.3088, 0.7409, 0.6008], ["O", 0.3124, 0.2844, 0.2488], ["Ho", 0.3594, 0.9657, 0.636], ["Ho", 0.9116, 0.5179, 0.2809], ["Ho", 0.9305, 0.7881, 0.0724], ["Ho", 0.2937, 0.2297, 0.0322], ["O", 0.6574, 0.18, 0.1915], ["Ho", 0.8806, 0.4232, 0.5501], ["O", 0.3261, 0.6597, 0.9333], ["O", 0.7328, 0.6311, 0.3163], ["O", 0.5041, 0.6385, 0.7743], ["O", 0.858, 0.2065, 0.5781], ["Ho", 0.7944, 0.0614, 0.9294], ["O", 0.9124, 0.047, 0.3742], ["Ho", 0.3007, 0.8473, 0.01], ["O", 0.0964, 0.2413, 0.703]]}, "run_times": ["r²SCAN and HSE06 on the channel's crystal in our DFT code (8 atoms): 26 s on 16 vCPUs (Intel Xeon).", "melt, quench and vibrations of the glass with PET-MAD, 6 runs (97 atoms): 1,754 to 2,064 s each on 4 vCPUs (AMD EPYC).", "r²SCAN relaxation of the glass in our DFT code, 6 runs (97 atoms): 87 to 272 s each on 16 vCPUs (AMD EPYC).", "levels of the glass in our DFT code, once with HSE06 and twice with dielectric-dependent PBE0, 6 runs (97 atoms): 202 to 281 s each on 16 vCPUs (AMD EPYC).", "melt and quench of the insulator on the channel with PET-MAD, 10 runs (212 atoms): 941 to 1,271 s each on 16 vCPUs (AMD EPYC).", "r²SCAN relaxation of the stack in our DFT code, 10 runs (212 atoms): 132 to 377 s each on 16 vCPUs (AMD EPYC, Intel Xeon)."]}